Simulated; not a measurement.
{"formula": "BaAl2O4", "space_group": "P6_3", "property": "relaxed structure and formation energy", "method": {"name": "r²SCAN", "program": "dft", "known_error": "On oxides and halides in our tests, it missed measured formation enthalpies by 0.07 eV per atom and volumes by 1% on average. Its competing phases and elements may have used one too. Put on one zero, their energies agreed within 0.13 meV per atom in nine of ten, but about one magnetic run in fifty ended in another state."}, "notes": ["A learned potential took the relaxation's first steps, and DFT finished it. No distortion of lower symmetry was looked for, except any that an order of spins or orbitals brings, so the crystal may be unstable against one.", "The hull is built from a list of measured and predicted phases of these elements, in the same method. Most of those were relaxed by a learned potential and then loosely by DFT, which in a few left the potential's cell as it was.", "A label such as Ba1 counts that element's sites, in the structure's order.", "The formation energy is relative to bcc Ba, fcc Al and O₂ molecules.", "The gap in r²SCAN is typically 20 to 30% too narrow, by our tests."], "values": {"formation_energy_eV_per_atom": -3.326, "energy_above_hull_meV_per_atom": 0, "cohesive_energy_eV_per_atom": 6.27, "band_gap_eV": 4.76, "gap_is_direct": false, "least_direct_gap_eV": 4.81, "density_g_per_cm3": 4.07, "volume_Å3_per_atom": 14.86, "magnetic_order": "none", "dimensions_of_bonding": 3, "is_polar": true, "nearest_neighbours_Å": {"Al–O": 1.74, "Ba–O": 2.67}, "neighbours": {"Ba1": "9 O (3 at 2.78, 3 at 2.96 and 3 at 2.99 Å)", "Ba2": "8 O at 2.67 to 3.22 Å [1 more O at 3.54 Å]", "Al1, Al2, Al3 and Al4": "4 O at 1.74 to 1.76 Å [AlO₄ tetrahedron, angles 105 to 114°]", "O1": "2 Al at 1.76 Å (180° apart) and 3 Ba at 2.95 Å", "O2, O4, O5 and O6": "2 Al at 1.74 to 1.76 Å (128 to 152° apart) and 2 Ba at 2.71 to 3.01 Å", "O3": "2 Al at 1.76 Å (127° apart) and 2 Ba at 2.67 and 3.22 Å"}, "shortest_distances_of_other_pairs_Å": {"Al–Al": 3.15, "Ba–Al": 3.39}, "lowest_mixture_of_other_formulas": [{"formula": "Ba2Al6O11", "space_group": "Pnnm", "share_of_atoms": 0.543, "formation_energy_eV_per_atom": -3.328, "structure_is_by_analogy": true}, {"formula": "Ba3Al4O9", "space_group": "P-1", "share_of_atoms": 0.457, "formation_energy_eV_per_atom": -3.273, "structure_is_by_analogy": true}], "energy_above_that_mixture_meV_per_atom": -23}, "measured": ["Measured at an unlisted temperature: a = 10.470 Å and c = 8.819 Å (Hörkner and Müller-Buschbaum, Zeitschrift für anorganische und allgemeine Chemie, 1979; COD 2002225). The relaxed volume is 0.6% smaller. In the measured cell, the relaxed fractional coordinates put every atom within 0.10 Å of its measured place.", "The measured enthalpy of formation is −3.441 eV per atom, at room temperature, taken here to be of the form with space group P6_3 (quoted by Friedrich et al., arXiv:1811.08952, 2018).", "The measured optical gap is about 6.5 eV, at 10 K, by ultraviolet excitation spectroscopy, on a powder, taken here to be of the form with space group P6_3 (Rodrigues et al., Journal of Solid State Chemistry, 2010).", "A measured enthalpy of formation is usually for about 298 K, and from the elements in their standard states. It includes zero-point motion and the heat that the compound and its elements take up from 0 K, which a calculated formation energy leaves out.", "Measured on BaAl2O4 (hexagonal, P63): formation enthalpy -2324.2 kJ/mol (298 K).", "Measured on BaAl2O4 (hexagonal, P63): formation enthalpy -3.4412 eV/atom (298 K).", "Measured: volume 14.95 Å³/atom (diffraction)."], "structure": {"cell": {"a": 10.458, "c": 8.789}, "sites": [["Ba", "2a", 0, 0, 0], ["Ba", "6c", 0.0077, 0.5009, 0.0121], ["Al", "2b", "1/3", "2/3", 0.2018], ["Al", "2b", "1/3", "2/3", 0.8009], ["Al", "6c", 0.1539, 0.3281, 0.7048], ["Al", "6c", 0.1552, 0.3311, 0.3181], ["O", "2b", "1/3", "2/3", 1.0013], ["O", "6c", -0.0031, 0.8197, 0.7342], ["O", "6c", -0.0004, 0.3136, 0.8006], ["O", "6c", 0.1112, 0.3212, 0.5114], ["O", "6c", 0.1818, 0.6846, 0.7439], ["O", "6c", 0.1792, 0.5009, 0.2565]], "relaxed_in": "r²SCAN", "before_relaxation": {"source": "a measured one from the Crystallography Open Database", "space_group": "P6_3", "cell": {"a": 10.47, "c": 8.819}, "sites": [["Ba", "2a", 0, 0, 0], ["Ba", "6c", 0.002, 0.4979, 0.0091], ["Al", "2b", "1/3", "2/3", 0.1901], ["Al", "2b", "1/3", "2/3", 0.7993], ["Al", "6c", 0.1518, 0.3318, 0.6968], ["Al", "6c", 0.1604, 0.3393, 0.3095], ["O", "2b", "1/3", "2/3", 0.994], ["O", "6c", 0.002, 0.824, 0.73], ["O", "6c", 0.004, 0.316, 0.806], ["O", "6c", 0.116, 0.318, 0.504], ["O", "6c", 0.178, 0.677, 0.746], ["O", "6c", 0.182, 0.5, 0.249]]}}, "notes_on_the_results": {"notes": ["Through its 9 O, Ba1 shares faces with 2 Ba, edges with 6 Al, and corners with 3 Ba and 6 Al. Through its 8 O, Ba2 shares faces with 2 Ba, edges with 4 Al, and corners with 3 Ba and 8 Al. Through their 4 O, Al1 and Al2 each share edges with 3 Ba, and corners with 3 Ba and 4 Al (Al–O–Al 129 to 180°). Through their 4 O, Al3 and Al4 each share edges with 2 Ba, and corners with 4 Ba and 4 Al (Al–O–Al 127 to 152°).", "Another structure of this formula, one built by analogy with a form of SrAl₂O₄, in space group P2_1, lies 1 meV per atom above the crystal, which counts as a tie, and has nearly the same volume.", "The relaxed crystal is itself among the listed phases, one from the Materials Project, and the Materials Project or the COD lists a sample in its space group.", "No moments survive from a start with parallel spins.", "The band gap is indirect, from K to Γ. The least direct gap lies at Γ."]}, "run_times": {"relaxation_and_ground_state": ["The learned potential PET-MAD, first guess at the structure, which DFT may not use (56 atoms): 13 s on 4 vCPUs (Intel Xeon).", "r²SCAN single point, 2 runs (56 atoms): 62 s (3×3×3 k-mesh, spin-polarised) and 68 s (80 k-points) on 4 vCPUs.", "r²SCAN relaxation (56 atoms, 3×3×3 k-mesh, 5 steps): 4 s on one H100 GPU.", "r²SCAN single point with band energies (56 atoms, 3×3×3 k-mesh, bands at 32 k-points): 49 s on 16 vCPUs (AMD EPYC).", "r²SCAN single point with band energies (56 atoms, 3×3×3 k-mesh, bands at 18 k-points): 66 s on 4 vCPUs (AMD EPYC 9R45).", "Together these used 27 vCPU-minutes and 4 s of an H100."]}}